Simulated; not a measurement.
{"formula": "BaRh4B", "space_group": "P6/mmm", "property": "Bader charges", "method": {"name": "r²SCAN, with Bader's analysis of the density", "program": "our DFT code", "known_error": "In our tests on over 100 crystals, our DFT code's and VASP's mean charges of an element differed by 0.01 e in the median, and by about 0.3 e at most, in perchlorates, where our DFT code's match a calculation with all the electrons."}, "notes": ["A Bader charge is not an oxidation state: in a salt it's usually smaller, and in an alloy it also counts how the atoms share the space.", "Our own script averages the atoms' charges, and gives any maximum of the density on a bond between two like atoms of a non-metal or metalloid to those atoms.", "Electrons between the atoms, as in an electride, count as an atom's unless the density has a maximum there."], "caution": "The crystal's structure or ground state is in some doubt; see the notes after the results.", "structure": {"cell": {"a": 5.63, "c": 7.128}, "sites": [["Ba", "1a", 0, 0, 0], ["Ba", "1b", 0, 0, 0.5], ["Rh", "2c", "1/3", "2/3", 0], ["Rh", "6i", 0.5, 0, 0.3006], ["B", "2d", "1/3", "2/3", 0.5]], "relaxed_in": "r²SCAN", "starting_structure": "a calculated one from the Alexandria database"}, "values": {"mean_charges_e": {"Ba": 1.22, "Rh": -0.31, "B": 0.01}, "mean_basin_volumes_Å3": {"Ba": 21.6, "Rh": 17.3, "B": 7.1}}, "ground_state": {"method": "r²SCAN", "program": "our DFT code", "energy_above_hull_meV_per_atom": 53, "magnetic_order": "ferromagnetic"}, "notes_on_the_results": {"notes": ["The remaining notes are on the crystal's structure and ground state.", "DFT often gives a metal weak moments that the real one lacks, so this one's may not be real.", "The ground state leaves out spin–orbit coupling, which is strong on Rh, and can change or remove the moments, and with them the order and any gap."]}, "run_times": {"this_property": ["Our DFT code, r²SCAN single point with Bader charges (12 atoms, 567 k-points, spin-polarised): 41 s on 16 vCPUs (Intel Xeon)."]}}